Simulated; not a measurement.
{"formula": "La2TiIr3Si4", "space_group": "P-4m2", "property": "electric field gradients and quadrupole couplings", "method": {"name": "r²SCAN", "program": "dft", "known_error": "These runs use's own PAW data, which differ from the ground state's."}, "notes": ["The gradients are for atoms at rest. Vzz is the tensor's principal value of largest size. A coupling is the size of eQVzz/h, for the isotope's tabulated quadrupole moment Q (Stone, IAEA, INDC(NDS)-0833, 2021). A site's number counts its element's sites in the structure's order.", "Spin–orbit coupling is left out, which can move the gradients at and beside Ir. In our tests it moved some heavy elements' by next to nothing, and Bi's in Bi₂Se₃ by over half."], "caution": "Some of these results are doubtful; see the notes after them.", "structure": {"cell": {"a": 4.186, "c": 10.385}, "sites": [["La", "2g", 0, 0.5, 0.2578], ["Ti", "1a", 0, 0, 0], ["Ir", "1b", 0.5, 0.5, 0], ["Ir", "2g", 0, 0.5, 0.619], ["Si", "1c", 0.5, 0.5, 0.5], ["Si", "1d", 0, 0, 0.5], ["Si", "2g", 0, 0.5, 0.859]], "relaxed_in": "r²SCAN", "starting_structure": "a calculated one from the Alexandria database"}, "values": {"sites": {"La": {"Vzz_1e21_V_per_m2": 4.25, "asymmetry": 0.09, "isotope": "139La", "quadrupole_coupling_size_MHz": 21.1, "highest_NQR_line_MHz": 4.53}, "Ti": {"Vzz_1e21_V_per_m2": 2.2, "asymmetry": 0.0, "isotope": "49Ti", "quadrupole_coupling_size_MHz": 13.1, "highest_NQR_line_MHz": 2.81}, "Ir1": {"Vzz_1e21_V_per_m2": 11.7, "asymmetry": 0.0, "Vzz_axis": "along c", "isotope": "191Ir", "quadrupole_coupling_size_MHz": 232, "highest_NQR_line_MHz": 116}, "Ir2": {"Vzz_1e21_V_per_m2": -6.36, "asymmetry": 0.39, "Vzz_axis": "along c (towards a neighbouring Si)", "isotope": "191Ir", "quadrupole_coupling_size_MHz": 125, "highest_NQR_line_MHz": 64.3}, "Si1": {"Vzz_1e21_V_per_m2": -2.2, "asymmetry": 0.0}, "Si2": {"Vzz_1e21_V_per_m2": -2.45, "asymmetry": 0.0}, "Si3": {"Vzz_1e21_V_per_m2": -2.08, "asymmetry": 0.73}}}, "ground_state": {"method": "r²SCAN", "program": "dft", "energy_above_hull_meV_per_atom": 76, "magnetic_order": "none"}, "notes_on_the_results": {"notes": ["By Löwdin's projections in the DFT code, Ir1's d orbitals hold 8.03 electrons, and dxy + dx²−y² − (dxz + dyz)/2 − dz² is −0.01, with z along the axis of Vzz; Ir2's d orbitals hold 8.13 electrons, and dxy + dx²−y² − (dxz + dyz)/2 − dz² is −0.03, with z along the axis of Vzz. These counts move charge from anions to cations, so they compare only between sites with like neighbours, and to about 0.03 electron. A positive imbalance makes Vzz more positive, but uneven p orbitals, which aren't counted, often outweigh it.", "The gradient at Ir1 and Ir2 is less sure than the known error says.", "At La, Ti, Si1, Si2 and Si3, a coarser mesh of k-points may change the gradient by up to a quarter, or by 0.04 × 10²¹ V/m² where it is small."]}, "run_times": {"this_property": ["r²SCAN single point with electric field gradients (10 atoms, 2,250 k-points): 1.9 min on 4 vCPUs (Intel Xeon).", "r²SCAN single point with electric field gradients on a coarser k-mesh as a check (10 atoms, 968 k-points): 91 s on 4 vCPUs (Intel Xeon).", "r²SCAN single point (10 atoms, 486 k-points): 64 s on 4 vCPUs (Intel Xeon).", "Together these used 18 vCPU-minutes."]}}